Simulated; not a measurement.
{"formula": "CaAg3Al2", "space_group": "P6/mmm", "property": "orbital make-up of the electronic states", "method": {"name": "r²SCAN, with Löwdin's projections of the states", "program": "our DFT code", "known_error": "In our tests on 61 crystals, our DFT code and VASP agreed within 0.05 eV on a centre and 1 point on a share nine times in ten, but another choice of orbitals often changes a share by 10 to 60% of itself, and typically moves a centre by 0.1 eV, or by 0.3 for an early metal's d and 0.7 for a metal's p."}, "notes": ["Our DFT code projects the states on free atoms' orbitals, made orthogonal by Löwdin's method, and our own script averages over energy, so counts and shares are approximate.", "A shell's centre is the mean energy of the middle 80% of its filled states, over all its element's atoms, and its marks are the means around their 10% and 90% points. Its count includes its share of the bonds, so a formally empty shell has one too.", "Energies are from the Fermi level, and states are counted down to −12 eV, or −17 for Al 3p. A shell may have gaps between its marks, so its centre is a mean and needn't be a level. Weight in a distant band can pull a mark far out, and the centre too.", "Densities of states are of both spins, and are converged to about 5%, except beside narrow peaks and in dips. Those at the Fermi level are averaged over about 0.1 eV, so beside a steep edge they take in its tail.", "The rest of the states lies in shells that aren't named, such as most elements' outer s, or in no orbital, as between the atoms. Most metals' empty p shells aren't projected on, so their neighbours' counts and shares take in part of that weight.", "The empty d shell of Ca is projected on for the shares, and not for the counts.", "The d shell of Ca is wide enough to take in part of the neighbours' states, so its weight at the Fermi level can be too high."], "structure": {"cell": {"a": 5.66, "c": 4.259}, "sites": [["Ca", "1a", 0, 0, 0], ["Ag", "3g", 0.5, 0, 0.5], ["Al", "2c", "1/3", "2/3", 0]], "relaxed_in": "r²SCAN", "starting_structure": "a calculated one from the Open Quantum Materials Database"}, "values": {"filled_shells": {"Ag 4d": {"electrons_per_atom": 9.8, "centre_eV": -5.48, "lower_mark_eV": -6.7, "upper_mark_eV": -4.4}, "Al 3p": {"electrons_per_atom": 2.7, "centre_eV": -3.02, "lower_mark_eV": -6.6, "upper_mark_eV": -0.5}}, "states_at_the_fermi_level_per_eV_per_atom": 0.35, "mean_states_per_eV_per_atom_in_ranges_from_the_fermi_level": {"−1.5 to 0 eV": 0.34, "−0.3 to 0 eV": 0.41, "0 to 0.3 eV": 0.34, "0 to 1.5 eV": 0.32}, "shares_at_the_fermi_level_percent": {"Al 3p": 41, "Ca 3d": 24, "Ag 4d": 7, "the rest": 29}, "states_at_the_fermi_level_per_eV_per_atom_of_its_element": {"Ca 3d": 0.5, "Ag 4d": 0.047, "Al 3p": 0.42}}, "ground_state": {"method": "r²SCAN", "program": "our DFT code", "energy_above_hull_meV_per_atom": 35, "magnetic_order": "none"}, "notes_on_the_results": {"notes": ["Within 1.5 eV of the Fermi level the density of states, per eV and atom and averaged over about 0.1 eV, is highest (0.43) at −0.20 eV. Within 1.5 eV of the Fermi level it is lowest (0.23) at +1.20 eV.", "The remaining notes are on the crystal's structure and ground state.", "The crystal lies 35 meV per atom above another structure of this formula, one built by analogy with a form of LaAg₃Al₂, in space group Cmmm."]}, "run_times": {"this_property": ["Our DFT code, r²SCAN single point with density of states, 2 runs (6 atoms, 392 k-points, 3,136-point k-mesh for the density of states): 25 s each on 4 vCPUs (Intel Xeon).", "Of these, the runs added for the analysis of the shells (methods run: r²SCAN) used 1.7 vCPU-minutes.", "Of these, the runs added for the analysis of the Fermi level (methods run: r²SCAN) used 1.7 vCPU-minutes.", "A calculation may also rest on runs that weren't added for it."]}}